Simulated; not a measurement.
{"formula": "PbO", "space_group": "P4/nmm", "property": "infrared spectrum", "method": {"name": "r²SCAN+rVV10, from the harmonic vibrations at Γ and the Born charges, with the response to a field in r²SCAN", "program": "dft", "known_error": "In our tests of r²SCAN on 200 measured infrared and Raman lines of 41 crystals, half of the frequencies were within 1.6% and nine in ten within 7%, soft ones worst, but no intensity was compared with a measurement."}, "notes": ["The lines are at their harmonic, transverse frequencies. Stability away from Γ wasn't calculated. Intensities are areas, averaged over directions and for a mole of the formula as it's written. A relative one has the largest as 100, and is null where symmetry forbids the line. Brackets give the direction of the field that is absorbed. Only the main shares of the kinetic energy are given. A line with no motion named may still stretch bonds.", "The values leave out spin–orbit coupling.", "The remaining notes are on the crystal's structure and ground state.", "The gap in r²SCAN+rVV10 is typically 20 to 30% too narrow, by our tests."], "values": {"infrared_active_lines": 2, "strongest_line_cm-1": 254, "its_intensity_km_per_mol": 1341, "total_intensity_km_per_mol": 1699, "highest_polar_longitudinal_frequency_cm-1": 491, "lines": [{"frequency_cm-1": 86, "symmetry": "Eg", "relative_intensity": null, "raman_active": true, "kinetic_energy": "Pb 100%"}, {"frequency_cm-1": 152, "symmetry": "A1g", "relative_intensity": null, "raman_active": true, "kinetic_energy": "Pb 100%"}, {"frequency_cm-1": 254, "symmetry": "Eu (⊥ c)", "relative_intensity": 100, "raman_active": false, "kinetic_energy": "O 93%", "motion": "stretches Pb–O"}, {"frequency_cm-1": 351, "symmetry": "B1g", "relative_intensity": null, "raman_active": true, "kinetic_energy": "O 100%"}, {"frequency_cm-1": 401, "symmetry": "A2u (∥ c)", "relative_intensity": 27, "raman_active": false, "kinetic_energy": "O 93%"}, {"frequency_cm-1": 421, "symmetry": "Eg", "relative_intensity": null, "raman_active": true, "kinetic_energy": "O 100%", "motion": "stretches Pb–O"}]}, "structure": {"origin_choice": 2, "cell": {"a": 3.978, "c": 5.012}, "sites": [["Pb", "2c", 0.25, 0.25, 0.2363], ["O", "2a", 0.75, 0.25, 0]], "relaxed_in": "r²SCAN+rVV10", "starting_structure": "a measured one from the Crystallography Open Database"}, "ground_state": {"method": "r²SCAN+rVV10", "program": "dft", "energy_above_hull_meV_per_atom": 0, "magnetic_order": "none"}, "notes_on_the_results": {"notes": ["By symmetry, the optical modes are A1g + B1g + 2Eg, seen in Raman spectra alone; and A2u + Eu, seen in infrared spectra alone.", "The measured lines, matched by symmetry and order, are as quoted by Canepa et al. (arXiv:1204.2842; at 295 K).", "The Born charges, as means over directions and each element's atoms, are 2.91 for Pb and −2.91 for O."]}, "run_times": {"this_property": ["r²SCAN+rVV10 finite-difference Γ-point phonons with their ground state (4 atoms, 192 k-points): 45 s on 4 vCPUs (Intel Xeon).", "r²SCAN DFPT permittivity and Born charges with their ground state (4 atoms, 192 k-points, 384-point k-mesh for the field's response in a reduced basis): 35 s on 4 vCPUs (AMD EPYC).", "Together these used 5.3 vCPU-minutes."]}}